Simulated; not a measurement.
{"formula": "ZrTe3", "space_group": "Cmcm", "property": "relaxed structure and formation energy", "method": {"name": "r²SCAN+rVV10", "program": "dft", "known_error": "On layered crystals in our tests, it missed measured formation enthalpies by 0.08 eV per atom and volumes by 1.9% on average. Its competing phases and elements may have used one too. Put on one zero, their energies agreed within 0.13 meV per atom in nine of ten, but about one magnetic run in fifty ended in another state."}, "notes": ["A learned potential took the relaxation's first steps, and DFT finished it. No distortion of lower symmetry was looked for, except any that an order of spins or orbitals brings, so the crystal may be unstable against one.", "The values with spin–orbit coupling rest on a further run, with no atom moved. All the others leave it out.", "The hull is built from a list of measured and predicted phases of these elements, in the same method. Most of those were relaxed by a learned potential and then loosely by DFT, which in a few left the potential's cell as it was.", "In our tests the cohesive energies of 22 transition metals missed by 0.4 eV per atom on average, and a compound carries its elements' errors in proportion.", "The states at the Fermi level are averaged over about 0.1 eV.", "A label such as Te1 counts that element's sites, in the structure's order.", "The formation energy is relative to ω-Zr (lower in r²SCAN+rVV10 than its usual form) and trigonal Te."], "caution": "Some of these results are doubtful; see the notes after them.", "values": {"formation_energy_eV_per_atom": -0.826, "energy_above_hull_meV_per_atom": 5, "cohesive_energy_eV_per_atom": 4.2, "band_gap_eV": 0.0, "states_at_fermi_level_per_eV_per_atom": 0.27, "unenhanced_sommerfeld_coefficient_mJ_per_K2_per_mol_of_atoms": 0.64, "density_g_per_cm3": 6.57, "volume_Å3_per_atom": 29.96, "magnetic_order": "none", "formation_energy_with_spin_orbit_eV_per_atom": -0.823, "band_gap_with_spin_orbit_eV": 0.0, "states_at_fermi_level_with_spin_orbit_per_eV_per_atom": 0.29, "dimensions_of_bonding": 2, "is_polar": false, "nearest_neighbours_Å": {"Te–Te": 2.82, "Zr–Te": 2.96}, "neighbours": {"Zr": "8 Te (4 at 2.96, 2 at 2.98 and 2 at 3.17 Å)", "Te1": "4 Zr (2 at 2.98 and 2 at 3.17 Å)", "Te2": "2 Te at 2.82 and 3.09 Å and 2 Zr at 2.96 Å"}, "shortest_distances_of_other_pairs_Å": {"Zr–Zr": 3.95}, "lowest_mixture_of_other_formulas": [{"formula": "ZrTe2", "space_group": "P-3m1", "share_of_atoms": 0.5, "formation_energy_eV_per_atom": -1.057, "structure_is_from": "the Materials Project"}, {"formula": "ZrTe5", "space_group": "Cmcm", "share_of_atoms": 0.5, "formation_energy_eV_per_atom": -0.573, "structure_is_from": "the Materials Project"}], "energy_above_that_mixture_meV_per_atom": -11}, "measured": ["Measured on ZrTe3 (monoclinic, P21/m): band gap 0 eV (a metal, no gap).", "Measured on ZrTe3 (P21/m): density 6.97 g/cm³.", "Measured on ZrTe3 (P21/m): density 6970 kg/m³, or 6.97 g/cm³.", "Measured on ZrTe3 (P21/m): density 6970 kg/m³.", "Measured on ZrTe3 (P21/m): volume 28.95 Å³/atom (293 K, diffraction)."], "structure": {"cell": {"a": 5.906, "b": 20.543, "c": 3.951}, "sites": [["Zr", "4c", 0, 0.168, 0.25], ["Te", "4c", 0, 0.7236, 0.25], ["Te", "8g", 0.2385, 0.9144, 0.25]], "relaxed_in": "r²SCAN+rVV10", "before_relaxation": {"source": "a calculated one from the Alexandria database", "space_group": "Cmcm", "cell": {"a": 5.957, "b": 21.355, "c": 3.966}, "sites": [["Zr", "4c", 0, 0.1709, 0.25], ["Te", "4c", 0, 0.7241, 0.25], ["Te", "8g", 0.2373, 0.9089, 0.25]]}}, "notes_on_the_results": {"notes": ["In a separate calculation of its elastic constants at 0 K, a strain lowered the structure's energy, so it came out mechanically unstable. These values are for it undistorted.", "The strongest bonds, judged by their lengths, form layers, and the shortest contact between those is Te–Te at 4.03 Å.", "The crystal lies 5 meV per atom above another structure of this formula, a measured one (COD 1559502) in space group P2_1/m. That structure has a formation energy of −0.831 eV per atom and 29.6 Å³ per atom, and is listed with 8 atoms in its primitive cell. On its own mesh of k-points, that structure's gap is zero in r²SCAN+rVV10.", "No lower state came from starting with parallel spins.", "Its electrons could fill whole bands, but these overlap the next by at least 0.78 eV."]}, "run_times": {"relaxation_and_ground_state": ["The learned potential PET-MAD, first guess at the structure, which DFT may not use (8 atoms): 13 s on 4 vCPUs (AMD EPYC).", "r²SCAN+rVV10 single point, 4 runs (8 atoms): from 10 s (140 k-points, light settings) to 17 s (140 k-points, spin-polarised, light settings) on 4 vCPUs (AMD EPYC), summing to 55 s.", "r²SCAN+rVV10 relaxation, 2 runs (8 atoms): 11 s (160 k-points, 9 steps) and 12 s (400 k-points, 5 steps) on 16 vCPUs (AMD EPYC).", "r²SCAN+rVV10 single point with band energies (8 atoms, 192 k-points, bands at 180 k-points): 11 s on 16 vCPUs (AMD EPYC).", "r²SCAN+rVV10 single point with density of states (8 atoms, 100 k-points, 800-point k-mesh for the density of states): 7 s on 16 vCPUs (AMD EPYC).", "r²SCAN+rVV10+SOC single point with density of states (8 atoms, 100 k-points, 800-point k-mesh for the density of states): 27 s on 16 vCPUs (AMD EPYC).", "Together these used 23 vCPU-minutes."]}}